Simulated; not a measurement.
{"layers_of": "tmeda", "formula": "C6H16N2", "series": "Only the coverage changes.", "abbreviations": {"tmeda": "tetramethylethylenediamine, C6H16N2"}, "face": "δ-Ni₂Si(100)", "about": "Part of a network of reactions for the thermal atomic layer deposition of Ni2Si on itself. The slab was cut from the crystal at rev-vdW-DF2's lattice (a = 5.016, b = 3.715, c = 7.040 Å), and is 6.9 Å thick, with its lowest 44% of atoms held and Ni outermost. In rev-vdW-DF2 it had the lowest surface energy, by only 1 to 3%, of 57 endings of 9 low-index faces that aren't polar, each in its smallest cell, at chemical potentials midway between those of the film's equilibria with its two neighbouring solids. In rev-vdW-DF2's tests of this slab with Cl, CO and an adatom, a finer k-mesh than the energies' moved an energy of adsorption by up to 0.007 eV (0.5%), a wider cell (where the site was the same) by 0.009 eV (0.7%), and more held layers by 0.07 eV (5.0%), where the percentages are of those energies' mean size. The film is taken to be this form of the crystal, though it may grow in another, or be amorphous.", "method": "Plane-wave PAW DFT in our DFT code. rev-vdW-DF2 made the structures and vibrations, from starts that learned potentials proposed, and r²SCAN+rVV10, optB88-vdW and RPBE are single points on those structures. optB88-vdW is close kin to rev-vdW-DF2, so their agreement shows little. RPBE has no dispersion, so it binds large fragments too weakly, to the slab and to each other. A star marks what is adsorbed. Energies are electronic, with no zero-point energy unless they say so. PET-MAD ran with D3 dispersion. The slab is Ni72Si36, with its lowest 48 atoms held, in a cell of 1.57 nm² by 27.5 Å, with a dipole correction. Its k-mesh is 2×2 shifted for structures and 2×2 shifted for energies, which are extrapolated from a Gaussian smearing of 0.2 eV. Each energy had a search for lower electronic states. rev-vdW-DF2's also tested for a magnet, and the other methods have spin only where it found one. Each layer is the lowest that was found with every copy whole and touching the slab, and with no atom of the slab over about 1.8 Å from its site. It has to repeat with the cell, so an order that doesn't fit is missed. Copies may not come within bonding distance, of about 1.25 single bonds, except by metal, Si or B atoms, or as bare P. Nothing here tests a layer against breaking up, or against a compound of the film. The cell holds only a few copies, and some counts can't pack evenly in it. So where the binding jumps, and by how much, depends on the cell as well as on the ligand. ", "known_errors": ["Against 9 binding energies of H, O and small molecules on Ru, Rh and Ir, derived from measurements, the mean absolute error was 0.33 eV (29% of the mean size) in rev-vdW-DF2, 0.49 (43%) in r²SCAN+rVV10, 0.33 (29%) in optB88-vdW and 0.29 (25%) in RPBE. In rev-vdW-DF2, all of them were too strong. RPBE's error is mostly that of NH₃ and two alkanes, which it binds too weakly or not at all. In rev-vdW-DF2, 7 differences between them of over 0.2 eV (0.61 on average) were 25% off, and 100% had the right sign. So rev-vdW-DF2 missed our pass mark (0.2 eV and 25%, with differences under 50% off and 85% right in sign). Trends between faces are barely tested. No measured case had a halogen, a precursor or a large ligand, or was on Mo or a compound.", "Against the 7 densest layers seen in vacuum on Ru and Rh, the mean absolute error was 0.10 of a layer (17% of the mean size) in rev-vdW-DF2, 0.14 (23%) in r²SCAN+rVV10, 0.10 (17%) in optB88-vdW and 0.08 (14%) in RPBE. Ours end where one more molecule binds by under 30 kT, partly at assumed temperatures, and Cl's and Br's were 56% and 31% too dense in rev-vdW-DF2, though slow sticking may limit the measured ones. Against 2 measured falls of binding with coverage on Ru, the mean absolute error was 0.18 eV (41% of the mean size) in rev-vdW-DF2, 0.15 (34%) in r²SCAN+rVV10, 0.18 (40%) in optB88-vdW and 0.07 (16%) in RPBE. So rev-vdW-DF2 met our pass mark (20% in the layers, and 0.2 eV and 50% in the falls). No measured case was of a large ligand, or on Mo or a compound.", "For 42 random fragments and faces, a search twice as long from another seed differed by 0.010 eV a copy on average over 216 counts (4% of their mean change with coverage), and 0.24 at worst, where no atom of the slab had moved by over 0.8 Å. Where one had, it was 0.037 eV a copy on average over 69 counts (11% of their mean change with coverage), and 0.23 at worst.", "In 54 random cases with no spin in the narrower cells, VASP's r²SCAN+rVV10 gave the changes in a copy's mean energy with coverage within 0.011 eV of this program's on average (2.4% of their mean size), and 0.05 eV at worst."], "search": "At each count the learned potential PET-MAD began 80 to 96 relaxations, of ordered and random arrangements and of changes to the lowest. Another learned potential also ranked the lowest, with short anneals. DFT relaxed up to 4 of each count, and a lower one may exist.", "reaction": "tmeda(g) → tmeda*", "how_to_read": "A further copy's energy is the mean for those added since the row before. Structures have z from the clean slab's highest atom, and leave out H. Distances between copies leave out H.", "clean_face_in_rev-vdW-DF2": {"sides_Å": [[13.18, 0.0], [-5.66, 11.9]], "repeats_of_its_smallest_cell": 6, "work_function_eV": 4.96, "highest_atoms_Å": "Ni 6.89 2.22 -2.36; Ni 10.03 0.23 -2.37; Ni 3.75 4.20 -2.37; Ni 7.51 10.16 -2.36; Ni -2.53 8.17 -2.36; Ni 0.61 6.19 -2.36; Ni 0.63 9.69 -1.86; Ni 3.77 7.70 -1.86; Ni -2.51 11.67 -1.86; Ni 6.91 5.72 -1.86; Ni 10.05 3.74 -1.86; Ni 0.01 1.75 -1.86; Ni 1.92 11.74 -1.32; Ni 5.06 9.75 -1.32; Ni 4.44 1.82 -1.32; Ni 8.20 7.77 -1.32; Ni -1.84 5.79 -1.32; Ni 1.30 3.80 -1.32; Si 8.77 1.71 -0.60; Si 6.25 11.63 -0.61; Si 5.63 3.70 -0.60; Si -3.79 9.65 -0.61; Si -0.65 7.67 -0.60; Si 2.49 5.68 -0.61; Si -0.30 11.70 -0.65; Si 2.84 9.71 -0.65; Si 2.22 1.78 -0.65; Si 5.98 7.73 -0.65; Si 9.12 5.75 -0.65; Si -0.92 3.76 -0.65; Ni -1.53 9.75 -0.70; Ni 1.61 7.76 -0.70; Ni -4.68 11.73 -0.70; Ni 4.75 5.78 -0.70; Ni 7.89 3.80 -0.70; Ni 11.03 1.81 -0.70; Ni 6.54 1.66 0.00; Ni 4.02 11.58 0.00; Ni 3.40 3.64 0.00; Ni 7.16 9.59 0.00; Ni -2.88 7.61 0.00; Ni 0.26 5.63 0.00"}, "layers": [{"copies": 1, "per_nm²": 0.6, "each_further_copy_eV": {"rev-vdW-DF2": -2.54, "r²SCAN+rVV10": -2.88, "optB88-vdW": -2.61, "RPBE": -0.85, "range": "2.03 eV, 91% of their mean size (0.34 eV without RPBE)", "signs": "agree"}, "in_rev-vdW-DF2": {"copies_by_their_bonds": {"N to 1 Ni (×2)": 1}, "bonds_to_the_slab_Å": {"N–Ni": "2.06"}, "mean_bader_charge_e": 0.17, "work_function_eV": 3.73, "largest_move_of_a_slab_atom_Å": 0.13, "structure_Å": "C 2.36 3.10 2.79; N 3.49 3.80 2.15; C 3.41 5.23 2.54; C 4.80 3.30 2.66; C 4.98 1.79 2.57; N 6.35 1.36 2.12; C 7.41 2.06 2.87; C 6.47 -0.09 2.43"}}, {"copies": 2, "per_nm²": 1.3, "each_further_copy_eV": {"rev-vdW-DF2": -2.27, "r²SCAN+rVV10": -2.6, "optB88-vdW": -2.36, "RPBE": -0.5, "range": "2.10 eV, 109% of their mean size (0.33 eV without RPBE)", "signs": "agree"}, "mean_of_all_copies_eV": {"rev-vdW-DF2": -2.4, "r²SCAN+rVV10": -2.74, "optB88-vdW": -2.49, "RPBE": -0.67}, "in_rev-vdW-DF2": {"copies_by_their_bonds": {"N to 1 Ni (×2)": 2}, "bonds_to_the_slab_Å": {"N–Ni": "2.07"}, "to_the_nearest_other_copy_Å": "4.68", "mean_bader_charge_e": 0.1, "work_function_eV": 2.93, "largest_move_of_a_slab_atom_Å": 0.12, "structure_Å": "C 0.23 4.47 2.81; N 0.37 5.80 2.17; C 1.70 6.35 2.56; C -0.65 6.76 2.67; C -2.09 6.27 2.58; N -3.07 7.31 2.14; C -2.90 8.58 2.89; C -4.43 6.80 2.44; C 9.65 -1.48 2.81; N 9.79 -0.15 2.17; C 11.12 0.40 2.55; C 8.77 0.81 2.67; C 7.33 0.32 2.58; N 6.36 1.36 2.14; C 6.52 2.63 2.89; C 5.00 0.85 2.44"}}, {"copies": 3, "per_nm²": 1.9, "each_further_copy_eV": {"rev-vdW-DF2": -0.2, "r²SCAN+rVV10": -0.3, "optB88-vdW": -0.45, "RPBE": 1.84, "range": "2.29 eV, 328% of their mean size (0.25 eV without RPBE)", "signs": "differ, but only by RPBE's"}, "mean_of_all_copies_eV": {"rev-vdW-DF2": -1.67, "r²SCAN+rVV10": -1.93, "optB88-vdW": -1.81, "RPBE": 0.16}, "in_rev-vdW-DF2": {"copies_by_their_bonds": {"N to 1 Ni (×2)": 2, "N to 1 Ni": 1}, "bonds_to_the_slab_Å": {"N–Ni": "2.09 to 2.17"}, "to_the_nearest_other_copy_Å": "3.17 to 3.27", "mean_bader_charge_e": 0.04, "work_function_eV": 2.69, "largest_move_of_a_slab_atom_Å": 0.59, "structure_Å": "C 5.39 1.71 2.86; N 6.54 2.23 2.11; C 6.58 3.69 2.34; C 7.80 1.64 2.63; C 7.79 0.12 2.55; N 9.12 -0.45 2.22; C 10.13 0.13 3.12; C 9.01 -1.90 2.49; C 1.60 4.94 2.76; N 0.77 6.02 2.20; C 1.55 7.27 2.33; C -0.45 6.22 3.02; C -1.37 5.02 3.12; N -2.53 5.31 3.96; C -2.19 5.42 5.38; C -3.53 4.29 3.77; C 10.09 12.25 2.34; N 8.68 12.11 1.95; C 7.99 13.40 2.21; C 8.01 11.10 2.80; C 8.61 9.71 2.78; N 7.68 8.72 2.19; C 6.48 8.55 3.05; C 8.36 7.41 2.21"}}, {"copies": 4, "per_nm²": 2.5, "each_further_copy_eV": {"rev-vdW-DF2": -0.32, "r²SCAN+rVV10": -0.43, "optB88-vdW": -0.64, "RPBE": 1.22, "range": "1.86 eV, 285% of their mean size (0.32 eV without RPBE)", "signs": "differ, but only by RPBE's"}, "mean_of_all_copies_eV": {"rev-vdW-DF2": -1.33, "r²SCAN+rVV10": -1.55, "optB88-vdW": -1.52, "RPBE": 0.43}, "in_rev-vdW-DF2": {"copies_by_their_bonds": {"N to 1 Ni": 3, "N to 1 Ni (×2)": 1}, "bonds_to_the_slab_Å": {"N–Ni": "2.05 to 2.26"}, "to_the_nearest_other_copy_Å": "3.13 to 3.18", "mean_bader_charge_e": 0.03, "work_function_eV": 2.61, "largest_move_of_a_slab_atom_Å": 0.64, "structure_Å": "C 3.36 1.56 2.25; N 2.84 2.93 2.08; C 3.60 3.83 2.96; C 1.38 2.97 2.36; C 0.99 2.65 3.81; N -0.43 2.30 3.92; C -1.31 3.35 3.45; C -0.75 1.93 5.29; C 8.31 4.74 5.10; N 7.71 4.99 3.81; C 6.40 5.60 3.90; C 7.82 3.89 2.85; C 7.10 2.60 3.25; N 7.31 1.45 2.34; C 6.54 0.32 2.90; C 8.73 1.06 2.39; C 3.62 7.68 2.15; N 2.16 7.84 2.06; C 1.79 9.20 2.50; C 1.48 6.83 2.91; C 1.99 6.76 4.37; N 1.17 5.90 5.21; C -0.09 6.53 5.59; C 1.89 5.47 6.39; C 6.27 9.34 2.93; N 7.33 10.01 2.14; C 7.23 11.46 2.43; C 8.67 9.58 2.60; C 8.88 8.07 2.59; N 10.24 7.68 2.12; C 11.27 8.55 2.72; C 10.51 6.29 2.55"}}], "denser_layers": "With 5 copies PET-MAD's relaxations left no such layer: a copy rose out of contact with the slab (18 starts); two copies came within bonding distance (12 starts); a copy broke up (2 starts). DFT didn't try that count. So the last row is where the search ended, and a real layer may saturate before or after it.", "whether_the_methods_agree_on_further_copies": {"margin_eV": 0.05, "on_each_member's_sign": {"agree": 2, "disagree": 2}, "on_each_pair's_order": {"agree": 6, "disagree": 0}}, "run_times": ["a search for a fragment's layers with the learned potential PET-MAD (252 atoms): 4,855 s on 16 vCPUs (AMD EPYC).", "anneals by molecular dynamics, and relaxations with a learned potential, and not DFT, 4 runs (132 to 204 atoms): 113 to 151 s each on one shared H100.", "relaxations with a learned potential, and not DFT, 4 runs (132 to 204 atoms): 2 to 4 s each on one shared H100.", "rev-vdW-DF2 relaxation of a slab in our DFT code, 14 runs (108 to 204 atoms): 70 to 970 s each on 16 vCPUs (AMD EPYC).", "rev-vdW-DF2 single point on a slab in our DFT code, with a search for lower electronic states, 6 runs (108 to 204 atoms): 66 to 1,073 s each on 16 vCPUs (AMD EPYC).", "r²SCAN+rVV10 single point on a slab in our DFT code, with a search for lower electronic states, 5 runs (108 to 204 atoms): 386 to 501 s each on 16 vCPUs (AMD EPYC).", "optB88-vdW single point on a slab in our DFT code, with a search for lower electronic states, 5 runs (108 to 204 atoms): 70 to 110 s each on 16 vCPUs (AMD EPYC).", "RPBE single point on a slab in our DFT code, with a search for lower electronic states, 5 runs (108 to 204 atoms): 69 to 104 s each on 16 vCPUs (AMD EPYC)."]}